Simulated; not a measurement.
{"formula": "YbPdSb", "space_group": "F-43m", "property": "plasma frequency and Fermi velocity", "method": {"name": "r²SCAN", "program": "The DFT code and BoltzTraP2 26.3.1", "known_error": "In our tests on 28 metals, its plasma frequencies missed the measured ones by 13% in the median and were mostly too high, most of all in the magnets Fe and FeSn, at 1.7 and 2.6 times the measured."}, "notes": ["BoltzTraP2 interpolated the bands from 256 irreducible k-points. The sums over the Fermi surface are at 300 K, without spin–orbit coupling. The plasma frequency is Drude's, unscreened. All electrons are taken to have one mean free path λ, which isn't calculated. Correlations that make electrons heavier are left out.", "These are the figures of the magnetic order that is given, and can change much with that order.", "The remaining notes are on the crystal's structure and ground state.", "A real form can lie above another if it is made at high pressure or temperature. DFT can also misrank two forms, as r²SCAN puts rutile above anatase, and hcp Co above bcc.", "r²SCAN binds trivalent Yb too weakly, by about 0.6 eV for each Yb atom beyond its usual error, and divalent YbCl₂ by 0.4, in our tests against measurement. It also puts Yb's filled 4f levels too high, which narrows the gap of a compound of divalent Yb or closes it.", "r²SCAN can give a metal moments that are too large, or that the real one lacks, and can choose the wrong order."], "caution": "The crystal's structure or ground state is in some doubt; see the notes after the results.", "values": {"plasma_frequency_eV": 3.4, "rms_fermi_velocity_1e5_m_per_s": 1.81, "resistivity_times_mean_free_path_1e-16_ohm_m2": 16.7, "spin_polarisation_of_current_percent": 29}, "structure": {"cell": {"a": 6.57}, "sites": [["Yb", "4a", 0, 0, 0], ["Pd", "4c", 0.25, 0.25, 0.25], ["Sb", "4b", 0.5, 0.5, 0.5]], "relaxed_in": "r²SCAN", "starting_structure": "a measured one from the Crystallography Open Database"}, "ground_state": {"method": "r²SCAN", "program": "dft", "energy_above_hull_meV_per_atom": 29, "magnetic_order": "ferromagnetic"}, "notes_on_the_results": {"notes": ["The mean plasma frequency is 2.73 eV for the majority spin and 2.02 eV for the minority spin, which add in squares. In these sums the two spins have 0.19 and 3.01 states per eV and atom, with root-mean-square velocities of 5.92 and 1.11 × 10⁵ m/s. With one relaxation time, the current's spin polarisation is 29%, in favour of the majority spin.", "The remaining notes are on the crystal's structure and ground state.", "Its volume ends 5% larger than in the measured structure from which it began, which is beyond the usual error.", "The crystal lies 29 meV per atom above another structure of this formula, one from the Materials Project in space group Pnma.", "Spin–orbit coupling takes the ground state's density of states at the Fermi level from 2.14 to 3.67 per eV per atom. So large a change may come from a sharp peak, and is then unreliable.", "Spin–orbit coupling takes the ground state's largest spin moment from 0.47 to 0.30 μB."]}, "run_times": {"this_property": ["r²SCAN single point with band energies, 5 runs (3 atoms, 14×14×14 k-mesh, spin-polarised): from 93 s (bands at 45 k-points) to 2.0 min (bands at 320 k-points) on 4 vCPUs (AMD EPYC), summing to 9.0 min.", "BoltzTraP2, band interpolation and Boltzmann transport, 3 runs (3 atoms, 7 bands): from 12 s (45 irreducible k-points) to 14 s (256 irreducible k-points) on 4 vCPUs (AMD EPYC), summing to 39 s.", "Together these used 38 vCPU-minutes."]}}